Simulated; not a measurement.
{"formula": "Rb2AgVS4", "space_group": "Fddd", "property": "the band gap in LAK, TASK, mTASK or HLE17, semilocal stand-ins for a hybrid", "method": {"name": "a meta-GGA made for gaps, starting from the crystal as relaxed in r²SCAN+rVV10", "program": "VASP 6.6.1", "settings": {"functional": "LAK"}, "run_in": "LAK", "in_general": "Each meta-GGA is self-consistent on the ground state's structure and magnetic order, without spin–orbit coupling. Against measured gaps, our mean signed errors for s–p semiconductors and for insulators over 4.5 eV were: TASK +0.1 and −0.5 eV, mTASK +0.4 and +0.5, LAK −0.2 and −2.4, HLE17 −0.3 and −1.7, and r²SCAN −0.6 and −2.5. All were low for oxides with empty d shells, and TASK averaged −0.7 in oxides and fluorides. VASP gives the levels, and our own scripts find the band edges. Any check in GPAW calls Libxc through a wrapper of our own for LAK and HLE17, and makes some of its PAW files afresh."}, "values": {"band_gap_in_LAK_in_eV": 1.71, "excess_of_the_least_direct_gap_over_the_band_gap_in_LAK_in_eV": 0.09}, "structure": {"origin_choice": 2, "cell": {"a": 5.784, "b": 13.261, "c": 22.892}, "sites": [["Rb", "16g", 0.125, 0.125, 0.4439], ["Ag", "8a", 0.125, 0.125, 0.125], ["V", "8b", 0.125, 0.125, 0.625], ["S", "32h", 0.0796, 0.2773, 0.9309]], "relaxed_in": "r²SCAN+rVV10", "starting_structure": "a measured one from the Crystallography Open Database"}, "notes_on_the_results": {"notes": ["Band gap in LAK, by VASP, on the structure that r²SCAN+rVV10 gave: 1.71 eV, indirect, from a point near k = (0.49, 0, 0.02) to Γ. The least direct gap is 1.80 eV, at a point near k = (0.49, 0, 0.02). Here k is in the reciprocal axes of the conventional cell.", "Band gap in r²SCAN+rVV10 itself, by our DFT code in the ground state: 1.57 eV, indirect, from a point near k = (0.49, 0, 0.01) to Γ."]}, "run_times": {"this_calculation": ["VASP, LAK ground state and band-edge search (16 atoms, 20 k-points): 20 min on 16 vCPUs (AMD EPYC)."]}}